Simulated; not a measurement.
{"formula": "SrCuAs", "space_group": "P6_3/mmc", "property": "electric field gradients and quadrupole couplings", "method": {"name": "r²SCAN", "program": "dft", "known_error": "In our tests on 74 crystals, 83 quadrupole couplings of various elements lay typically 10% from the measured ones, and within 25% four times in five, though small ones can be far off."}, "notes": ["The gradients are for atoms at rest. Vzz is the tensor's principal value of largest size. A coupling is the size of eQVzz/h, for the isotope's tabulated quadrupole moment Q (Stone, IAEA, INDC(NDS)-0833, 2021)."], "caution": "The crystal's structure or ground state is in some doubt; see the notes after the results.", "values": {"sites": {"Sr": {"Vzz_1e21_V_per_m2": -1.87, "asymmetry": 0.0, "isotope": "87Sr", "quadrupole_coupling_size_MHz": 13.8, "highest_NQR_line_MHz": 2.3}, "Cu": {"Vzz_1e21_V_per_m2": 10.8, "asymmetry": 0.0, "Vzz_axis": "along c", "isotope": "63Cu", "quadrupole_coupling_size_MHz": 57.5, "highest_NQR_line_MHz": 28.8}, "As": {"Vzz_1e21_V_per_m2": -4.3, "asymmetry": 0.0, "isotope": "75As", "quadrupole_coupling_size_MHz": 32.3, "highest_NQR_line_MHz": 16.2}}}, "structure": {"cell": {"a": 4.247, "c": 8.565}, "sites": [["Sr", "2a", 0, 0, 0], ["Cu", "2c", "1/3", "2/3", 0.25], ["As", "2d", "1/3", "2/3", 0.75]], "relaxed_in": "r²SCAN", "starting_structure": "a calculated one from the Materials Project"}, "ground_state": {"method": "r²SCAN", "program": "dft", "energy_above_hull_meV_per_atom": 0, "magnetic_order": "none"}, "notes_on_the_results": {"notes": ["By Löwdin's projections, Cu's d orbitals hold 9.77 electrons, and dxy + dx²−y² − (dxz + dyz)/2 − dz² is −0.02, with z along the axis of Vzz. These counts move charge from anions to cations, so they compare only between sites with like neighbours, and to about 0.03 electron. A positive imbalance makes Vzz more positive, but uneven p orbitals, which aren't counted, often outweigh it.", "The remaining notes are on the crystal's structure and ground state.", "In r²SCAN, a gap as narrow as this crystal's is often half the real one, or less."]}, "run_times": {"this_property": ["r²SCAN single point with electric field gradients (6 atoms, 405 k-points): 3 s on 4 vCPUs (AMD EPYC).", "r²SCAN single point (6 atoms, 405 k-points): 4 s on 4 vCPUs (AMD EPYC).", "Together these used 28 vCPU-seconds."]}}